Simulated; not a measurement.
{"formula": "Sr2MnMoN4", "space_group": "Pmmn", "property": "infrared spectrum", "method": {"name": "r²SCAN, from the harmonic vibrations at Γ and the Born charges, with those charges from Berry phases, and with the electronic permittivity in HSE06", "program": "dft", "known_error": "In our tests of r²SCAN on 200 measured infrared and Raman lines of 41 crystals, half of the frequencies were within 1.6% and nine in ten within 7%, soft ones worst, but no intensity was compared with a measurement; none of those tests was on a magnet."}, "notes": ["In our tests HSE06's electronic permittivity was 5% below the measured one in MnO, and 7 to 25% below PBEsol+U's in four oxides.", "By symmetry, the optical modes are 8Ag + 3B1g + 6B2g + 7B3g, seen in Raman spectra alone; 7B1u + 6B2u + 5B3u, seen in infrared spectra alone; and 3Au, seen in neither.", "Only a few kinds of bond are examined in naming a mode's motion, so it may also stretch others.", "The lines are at their harmonic, transverse frequencies. Stability away from Γ wasn't calculated. Intensities are areas, averaged over directions and for a mole of the formula as it's written. A relative one has the largest as 100, and is null where symmetry forbids the line. Brackets give the direction of the field that is absorbed. Only the main shares of the kinetic energy are given.", "The remaining notes are on the crystal's structure and ground state.", "r²SCAN can choose the wrong magnetic order, or give one to a crystal that really has none."], "caution": "Some of these results are doubtful; see the notes after them.", "structure": {"origin_choice": 2, "cell": {"a": 5.84, "b": 7.104, "c": 6.126}, "sites": [["Sr", "4e", 0.25, 0.0012, 0.2422], ["Mn", "2a", 0.25, 0.25, 0.7791], ["Mo", "2b", 0.25, 0.75, 0.8034], ["N", "4e", 0.25, 0.52, 0.6521], ["N", "4f", 0.5017, 0.25, 0.0083]], "relaxed_in": "r²SCAN", "starting_structure": "a calculated one from the Alexandria database"}, "values": {"infrared_active_lines": 18, "strongest_line_cm-1": 650, "its_intensity_km_per_mol": 3241, "total_intensity_km_per_mol": 9259, "highest_polar_longitudinal_frequency_cm-1": 894, "lines": [{"frequency_cm-1": 76, "symmetry": "B3u (∥ a)", "relative_intensity": 5, "raman_active": false, "kinetic_energy": "N 62%, Sr 26%"}, {"frequency_cm-1": 81, "symmetry": "Au", "relative_intensity": null, "raman_active": false, "kinetic_energy": "Sr 93%"}, {"frequency_cm-1": 93, "symmetry": "B1g", "relative_intensity": null, "raman_active": true, "kinetic_energy": "Sr 92%"}, {"frequency_cm-1": 95, "symmetry": "B2g", "relative_intensity": null, "raman_active": true, "kinetic_energy": "Sr 91%"}, {"frequency_cm-1": 107, "symmetry": "B3g", "relative_intensity": null, "raman_active": true, "kinetic_energy": "Sr 83%"}, {"frequency_cm-1": 123, "symmetry": "B2u (∥ b)", "relative_intensity": 0, "raman_active": false, "kinetic_energy": "Sr 92%"}, {"frequency_cm-1": 126, "symmetry": "Ag", "relative_intensity": null, "raman_active": true, "kinetic_energy": "Sr 65%, Mo 28%"}, {"frequency_cm-1": 134, "symmetry": "B3g", "relative_intensity": null, "raman_active": true, "kinetic_energy": "Sr 45%, Mn 25%, Mo 19%"}, {"frequency_cm-1": 148, "symmetry": "Ag", "relative_intensity": null, "raman_active": true, "kinetic_energy": "Sr 47%, Mn 40%"}, {"frequency_cm-1": 151, "symmetry": "B2g", "relative_intensity": null, "raman_active": true, "kinetic_energy": "Mo 39%, N 31%, Mn 28%"}, {"frequency_cm-1": 157, "symmetry": "B2u (∥ b)", "relative_intensity": 3, "raman_active": false, "kinetic_energy": "Sr 57%, Mn 20%, Mo 16%"}, {"frequency_cm-1": 157, "symmetry": "B3g", "relative_intensity": null, "raman_active": true, "kinetic_energy": "Sr 71%, Mn 15%"}, {"frequency_cm-1": 173, "symmetry": "B1u (∥ c)", "relative_intensity": 0, "raman_active": false, "kinetic_energy": "Sr 94%"}, {"frequency_cm-1": 175, "symmetry": "B3u (∥ a)", "relative_intensity": 6, "raman_active": false, "kinetic_energy": "N 61%, Sr 26%"}, {"frequency_cm-1": 183, "symmetry": "Ag", "relative_intensity": null, "raman_active": true, "kinetic_energy": "Sr 68%, Mn 22%"}, {"frequency_cm-1": 195, "symmetry": "B1u (∥ c)", "relative_intensity": 4, "raman_active": false, "kinetic_energy": "Sr 50%, Mn 33%"}, {"frequency_cm-1": 205, "symmetry": "Au", "relative_intensity": null, "raman_active": false, "kinetic_energy": "N 93%"}, {"frequency_cm-1": 212, "symmetry": "B3g", "relative_intensity": null, "raman_active": true, "kinetic_energy": "Mo 38%, Mn 35%, N 27%"}, {"frequency_cm-1": 215, "symmetry": "B2g", "relative_intensity": null, "raman_active": true, "kinetic_energy": "N 54%, Mn 29%, Mo 16%"}, {"frequency_cm-1": 231, "symmetry": "B2g", "relative_intensity": null, "raman_active": true, "kinetic_energy": "N 62%, Mn 35%"}, {"frequency_cm-1": 233, "symmetry": "B2u (∥ b)", "relative_intensity": 14, "raman_active": false, "kinetic_energy": "Mn 55%, Mo 23%, N 20%"}, {"frequency_cm-1": 239, "symmetry": "B1g", "relative_intensity": null, "raman_active": true, "kinetic_energy": "N 92%"}, {"frequency_cm-1": 240, "symmetry": "B3u (∥ a)", "relative_intensity": 7, "raman_active": false, "kinetic_energy": "Mn 77%"}, {"frequency_cm-1": 244, "symmetry": "B1u (∥ c)", "relative_intensity": 5, "raman_active": false, "kinetic_energy": "Mn 45%, Mo 37%"}, {"frequency_cm-1": 254, "symmetry": "Ag", "relative_intensity": null, "raman_active": true, "kinetic_energy": "Mn 35%, Mo 33%, Sr 19%"}, {"frequency_cm-1": 332, "symmetry": "B3g", "relative_intensity": null, "raman_active": true, "kinetic_energy": "N 79%, Mn 19%"}, {"frequency_cm-1": 336, "symmetry": "Au", "relative_intensity": null, "raman_active": false, "kinetic_energy": "N 100%"}, {"frequency_cm-1": 338, "symmetry": "B2u (∥ b)", "relative_intensity": 0, "raman_active": false, "kinetic_energy": "N 86%"}, {"frequency_cm-1": 341, "symmetry": "B3u (∥ a)", "relative_intensity": 4, "raman_active": false, "kinetic_energy": "N 58%, Mo 39%"}, {"frequency_cm-1": 364, "symmetry": "B2g", "relative_intensity": null, "raman_active": true, "kinetic_energy": "N 61%, Mo 27%"}, {"frequency_cm-1": 383, "symmetry": "B1g", "relative_intensity": null, "raman_active": true, "kinetic_energy": "N 100%"}, {"frequency_cm-1": 397, "symmetry": "B2u (∥ b)", "relative_intensity": 7, "raman_active": false, "kinetic_energy": "N 89%"}, {"frequency_cm-1": 408, "symmetry": "Ag", "relative_intensity": null, "raman_active": true, "kinetic_energy": "N 96%"}, {"frequency_cm-1": 429, "symmetry": "B1u (∥ c)", "relative_intensity": 15, "raman_active": false, "kinetic_energy": "N 86%"}, {"frequency_cm-1": 438, "symmetry": "Ag", "relative_intensity": null, "raman_active": true, "kinetic_energy": "N 90%"}, {"frequency_cm-1": 439, "symmetry": "B3g", "relative_intensity": null, "raman_active": true, "kinetic_energy": "N 95%"}, {"frequency_cm-1": 458, "symmetry": "B1u (∥ c)", "relative_intensity": 0, "raman_active": false, "kinetic_energy": "N 98%"}, {"frequency_cm-1": 650, "symmetry": "B2u (∥ b)", "relative_intensity": 100, "raman_active": false, "kinetic_energy": "N 80%, Mo 20%", "motion": "stretches Mo–N"}, {"frequency_cm-1": 695, "symmetry": "B3g", "relative_intensity": null, "raman_active": true, "kinetic_energy": "N 81%, Mo 19%", "motion": "stretches Mo–N"}, {"frequency_cm-1": 719, "symmetry": "B2g", "relative_intensity": null, "raman_active": true, "kinetic_energy": "N 88%", "motion": "stretches Mo–N"}, {"frequency_cm-1": 724, "symmetry": "Ag", "relative_intensity": null, "raman_active": true, "kinetic_energy": "N 87%", "motion": "stretches Mo–N"}, {"frequency_cm-1": 734, "symmetry": "B3u (∥ a)", "relative_intensity": 81, "raman_active": false, "kinetic_energy": "N 89%", "motion": "stretches Mo–N"}, {"frequency_cm-1": 759, "symmetry": "B1u (∥ c)", "relative_intensity": 30, "raman_active": false, "kinetic_energy": "N 90%", "motion": "stretches Mo–N"}, {"frequency_cm-1": 867, "symmetry": "Ag", "relative_intensity": null, "raman_active": true, "kinetic_energy": "N 99%", "motion": "stretches Mo–N"}, {"frequency_cm-1": 883, "symmetry": "B1u (∥ c)", "relative_intensity": 5, "raman_active": false, "kinetic_energy": "N 98%", "motion": "stretches Mo–N"}]}, "ground_state": {"method": "r²SCAN", "program": "dft", "energy_above_hull_meV_per_atom": 20, "magnetic_order": "antiferromagnetic"}, "notes_on_the_results": {"notes": ["The second strongest line, at 734 cm⁻¹, is 81% as strong as the strongest, so a small error could make them change places.", "The Born charges, as means over directions and each element's atoms, are 2.43 for Sr, 2.07 for Mn, 3.72 for Mo and −2.66 for N. A line's dipole needn't follow from the mean Born charges, since their principal values run from 1.13 to 3.12 for Mn, from 2.64 to 4.73 for Mo and from −5.12 to −1.39 for N.", "The remaining notes are on the crystal's structure and ground state.", "In rougher runs, whose k-points may differ, another magnetic order lies only 2.6 meV per Mn above the one that is given, and has a gap in r²SCAN that is about 0.4 eV wider.", "Without a U, the gap in r²SCAN of a compound with moments on an open d shell can be several times too narrow."]}, "run_times": {"this_property": ["r²SCAN finite-difference Γ-point phonons with their ground state (16 atoms, 96 k-points, spin-polarised): 8.2 min on 16 vCPUs (Intel Xeon).", "r²SCAN single point with Berry-phase polarisation, 19 runs (16 atoms, 252 k-points, spin-polarised): 29 to 75 s each on 16 vCPUs (Intel Xeon), summing to 16 min.", "HSE06 single point (16 atoms, 36 k-points, spin-polarised): 53 s on 16 vCPUs (Intel Xeon).", "HSE06 DFPT permittivity and Born charges with their ground state (16 atoms, 36 k-points, further k-points of its own for the field's response, spin-polarised): 13 min on 32 vCPUs (Intel Xeon).", "Together these used 14 vCPU-hours."]}}